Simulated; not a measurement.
{"formula": "Zr2NbFe5B2", "space_group": "P4/mbm", "property": "Bader charges", "method": {"name": "r²SCAN, with Bader's analysis of the density", "program": "our DFT code", "known_error": "In our tests on over 100 crystals, our DFT code's and VASP's mean charges of an element differed by 0.01 e in the median, and by about 0.3 e at most, in perchlorates, where our DFT code's match a calculation with all the electrons."}, "notes": ["Sites are numbered by element in the order of the structure's list, and are given only where an element's atoms differ by 0.05 e or more.", "A Bader charge is not an oxidation state: in a salt it's usually smaller, and in an alloy it also counts how the atoms share the space.", "Our own script averages the atoms' charges, and gives any maximum of the density on a bond between two like atoms of a non-metal or metalloid to those atoms.", "Electrons between the atoms, as in an electride, count as an atom's unless the density has a maximum there.", "The remaining notes are on the crystal's structure and ground state.", "r²SCAN puts the magnetic metals Cr, Fe and Co too low in energy beside many of their compounds, so one that has been made can seem unstable, most of all where that element is among its competing phases."], "values": {"mean_charges_e": {"Zr": 1.57, "Nb": 0.86, "Fe": -0.49, "B": -0.78}, "charges_of_unlike_sites_e": {"Fe1": -0.23, "Fe2": -0.55}, "mean_basin_volumes_Å3": {"Zr": 12.2, "Nb": 13.7, "Fe": 12.5, "B": 8.8}}, "structure": {"cell": {"a": 8.92, "c": 2.977}, "sites": [["Zr", "4g", 0.1747, 0.6747, 0], ["Nb", "2a", 0, 0, 0], ["Fe", "2c", 0, 0.5, 0.5], ["Fe", "8j", 0.0695, 0.2221, 0.5], ["B", "4g", 0.3806, 0.8806, 0]], "relaxed_in": "r²SCAN", "starting_structure": "a guess, made by putting other elements into a known structure and scaling its cell"}, "ground_state": {"method": "r²SCAN", "program": "our DFT code", "energy_above_hull_meV_per_atom": 217, "magnetic_order": "none"}, "run_times": {"this_property": ["Our DFT code, r²SCAN single point with Bader charges (20 atoms, 352 k-points): 1.7 min on 4 vCPUs (Intel Xeon)."]}}